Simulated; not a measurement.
{"property": "capture of carriers at a defect's level", "host": "rutile TiO₂", "formula": "TiO2", "space_group": "P4_2/mnm", "defect": "a vacancy of O", "symbol": "v_O", "level": "(+1/0)", "series": ["Capture at the levels of v_O in rutile TiO₂", "Capture at the (+1/0) level of v_O in rutile TiO₂, alone and with a neighbouring defect", "Capture at the (+1/0) level of defects on a site of O in rutile TiO₂", "Capture at the (+1/0) level of a vacancy on an anion's site, in several hosts"], "method": "Every value is calculated by DFT, and not measured, in our plane-wave PAW DFT code. Each is under its method's name: the screened hybrid HSE06; DD-r²SCAN, which is r²SCAN with a share of 1/ε∞ = 0.143 of unscreened exact exchange; the middle-range hybrid HISS; or plain r²SCAN, whose gap is too narrow. The cell has 144 sites, on r²SCAN's lattice, with one mean-value k-point and smooth cutoffs centred on 510 eV (HSE06 and HISS) and 540 eV (DD-r²SCAN and r²SCAN). Each charge's start came from a search of many sites, shapes and spins in r²SCAN and HSE06, on an earlier build. HSE06 relaxed those starts. To find two states that a downhill path joins, one charge's structure is then given the other charge and relaxed. Each method relaxed both states at those spins, and followed each along the line through the minima, with closed shells kept unpolarised. Lower electronic states were searched for at both minima's structures, and not at the other points. The points take a looser SCF tolerance than the default, which moved a test's energy by under 0.2 meV. Where the carrier leaves its orbital on the defect, the difference of the two curves is extended as a straight line. Levels have Kumagai and Oba's correction (Phys. Rev. B 89, 195205), and count from that method's own band edges. The ions beyond the cell are added, as a second vibration that a point charge displaces, to the relaxation energies, Huang–Rhys factors, light, barriers and cross-sections. Cross-sections follow Alkauskas, Yan and Van de Walle (Phys. Rev. B 90, 075202), on each method's anharmonic curves. All take HSE06's electron–phonon coupling with the bands within 26 meV of the edge, uncorrected for the cell's charge, and a point charge's Sommerfeld factor at HSE06's harmonic mean mass. That analysis is by our own code. There is no spin–orbit coupling, dispersion term, vibrational entropy or narrowing of the gap by vibrations.", "lab_check": {"result": "This kind missed most of the marks that were set before it was compared with measurements. Only its levels passed. The figures are HSE06's, mostly for Si, Ge and GaN, and no gate oxide or silicon nitride was checked.", "levels": "Passed in HSE06 and DD-r²SCAN, and missed in the other two. 55 of 57 were found, and missed by 0.13 eV on average (10% of the gap), and by up to 0.67. DD-r²SCAN's missed by 0.13, HISS's by 0.18 and r²SCAN's by 0.28. Differences within a host missed by 0.14 eV, which is 90% of their mean size, though those over 0.2 eV had the right sign in 93% of pairs. The only three in oxides (Ga₂O₃ and ZnO) were all about 0.4 eV too shallow (34 to 71% of their depth). HSE06's gaps of GaN and AlN are 8% too narrow, and the other hybrids' 5 to 16% too wide. Oxides' gaps may be further off.", "relaxation_energies": "Missed. 20 were too large by 0.17 eV on average (53% of the measured mean), as an offset and not a factor, and the other hybrids' were larger still. In GaN about 0.07 eV of that comes from how the measured ones are defined. Changes within a host were good to 28%, and those over 0.1 eV had the right sign in 96% of pairs. Ten phonon energies were 37% too low, largely as they leave out the ions beyond the cell.", "light": "Missed. All 16 energies were too low, by 0.45 eV on average (17%; DD-r²SCAN's missed by 12% and HISS's by 11%) and by up to 1.3 in ZnO, though changes over 0.2 eV within a host all had the right sign. Ten widths in GaN were within 11% on average, but their order was unreliable.", "cross_sections": "Missed badly. 30 of 44 got a value. The 16 that release under three times their relaxation energy were off by a median factor of 10, and by up to 10⁵. The other 14 were off by a median factor of about 6,000, and by up to 10¹⁰ or more, nearly all too low, as were all 7 at attractive centres.", "barriers": "Missed. The cross-sections' own had a value for only 11, which missed by 0.02 eV on average, or as much as their size. Of the 16 classical barriers on the curves, 8 were under 0.1 eV, and the rest were 0.12 to 2.3 eV. So a high barrier or a small cross-section here doesn't show that the real capture is slow."}, "known_error": "A random sample, of 69 levels of 25 defects, was repeated in HSE06 in a cell about twice as large, at one k-point. In gaps over 2 eV the levels moved by 0.3% of the gap on average, the relaxation energies by 1.5% of their mean and the barriers by 5% of theirs. In narrower gaps those were 1.3%, 7% and 27%, the last mostly in a few cases. Cross-sections typically moved under twofold, but at worst by over 10⁵ (in Ge). By the later, fuller set of those repeats, about one in nine distances between the minima, and one in seven Huang–Rhys factors, moved by 10% or more. Searching 26 crossings in all coordinates changed their barriers by about 20% of their mean, and lowered 5 by over 0.1 eV. In a small cell, VASP's HSE06 repeated 172 sums of the two relaxation energies to 0.3% of their mean in the wider gaps, and to 0.5% in the narrower. In one more it ended in another electronic state, and was 55% higher. A barrier that rests on an extended curve is rough. Searching 61 defects again, with three times the random moves, found a lower state at 7 of their 183 stable charges (4%).", "definitions": "Q is the mass-weighted distance along the straight line from the higher charge's minimum (x = 0) to the lower's (x = 1). A charge's relaxation energy is its energy at the other's structure above its own minimum. Its phonon energy is from the cell's curvature along Q about that minimum, and its Huang–Rhys factor counts the phonons in its relaxation. A barrier on the curves is the least classical energy at which the two states meet, with the carrier at its band's edge. Tunnelling or a crossing off the line can make a real activation energy far lower, and a repulsive centre's field adds to it. Marcus's is (released − λ)²/4λ, for the mean relaxation energy λ, where the two are within twofold. A capture is inverted if it releases more than the final charge's relaxation energy. Light's energies are vertical ones, between the level and that band's edge. They're given where they lie in the gap and both charges keep the carrier on the defect, and don't show that it glows. A width is at half height, for a Gaussian. It takes one vibration along the line for all those in the cell, and so is narrower than they would give wherever soft and stiff ones both take part. A cross-section is for direct capture by many phonons alone, into one final structure, and is the coefficient over √(3kT/m), with the density-of-states mass. It leaves out capture through excited or hydrogen-like states, other vibrations, Auger capture and light, so a real one can be far larger. The carrier is taken to be in its band, though many oxides trap holes by themselves. A host's atom between the sites, with an empty site beside it, has sometimes just swung aside by about 1 Å, with its bonds whole. A small v is a vacancy.", "notes_with_values_in_HSE06_unless_they_name_another_method": ["This host has a very soft polar vibration, so its values depend more than most on the cell and the lattice.", "In this host HSE06 traps a hole with no defect, about 0.23 eV from its band's edge, and an electron about 0.21 eV from its own. So a defect binds one only by as much as its level is deeper than that."], "band_gap_eV": {"HSE06": 3.42, "DD-r²SCAN": 3.47, "HISS": 4.16, "r²SCAN": 2.22}, "level_above_valence_band_eV": {"HSE06": 3.18, "DD-r²SCAN": 3.19, "HISS": 3.44}, "distance_between_the_minima_u½Å": {"HSE06": 2.17, "DD-r²SCAN": 1.86, "HISS": 1.4}, "longest_move_of_an_atom_Å": {"HSE06": 0.1, "DD-r²SCAN": 0.09, "HISS": 0.12}, "part_of_each_relaxation_energy_from_ions_beyond_the_cell_eV": 0.26, "states": [{"charge": 1, "net_spin_μB": 1, "structure_in_HSE06": "A 3-fold site of O is empty.", "relaxation_energy_eV": {"HSE06": 0.92, "DD-r²SCAN": 0.83, "HISS": 1.12}, "phonon_energy_meV": {"HSE06": 36, "DD-r²SCAN": 38, "HISS": 63}, "Huang_Rhys_factor": {"HSE06": 21.0, "DD-r²SCAN": 18.0, "HISS": 16.0}}, {"charge": 0, "net_spin_μB": 2, "structure_in_HSE06": "A 3-fold site of O is empty.", "relaxation_is_a_rough_one_from_an_extended_curve_in": "HSE06, DD-r²SCAN and HISS", "relaxation_energy_eV": {"HSE06": 0.86, "DD-r²SCAN": 0.74, "HISS": 1.07}, "phonon_energy_meV": {"HSE06": 33, "DD-r²SCAN": 32, "HISS": 59}, "Huang_Rhys_factor": {"HSE06": 21.0, "DD-r²SCAN": 18.0, "HISS": 16.0}}], "electron_capture": {"reaction": "v_O(+1) + e⁻ → v_O(0)", "centre": "attractive", "energy_released_eV": {"HSE06": 0.24, "DD-r²SCAN": 0.28, "HISS": 0.72}, "barrier_rests_on_an_extended_curve_in": "HSE06, DD-r²SCAN and HISS", "barrier_on_the_curves_eV": {"DD-r²SCAN": 0.07, "HISS": 0.03}, "Marcus's_barrier_eV": {"HSE06": 0.12, "DD-r²SCAN": 0.08, "HISS": 0.03}, "absorbed_light_that_frees_the_carrier_eV": {"HSE06": 1.16, "DD-r²SCAN": 1.11, "HISS": 1.84}, "doubts_on_the_cross_section": "An attractive centre often captures much faster through its hydrogen-like states.", "direct_multiphonon_cross_section_at_300_K_cm²": {"HSE06": 2e-16, "DD-r²SCAN": 8.5e-16, "HISS": 2.1e-15}, "its_range_among_the_hybrids_in_decades": 1.0, "in_HSE06": {"coupling_eV_per_u½Å": 0.039, "coupling_taken_at": "v_O(0)", "Sommerfeld_factor_at_300_K": 1.1, "coefficient_at_300_K_cm³_per_s": 2.4e-09, "cross_section_cm²": {"150 K": 6.8e-17, "450 K": 3.6e-16}, "its_activation_energy_near_300_K_eV": 0.04}}, "hole_capture": {"reaction": "v_O(0) + h⁺ → v_O(+1)", "centre": "neutral", "energy_released_eV": {"HSE06": 3.18, "DD-r²SCAN": 3.19, "HISS": 3.44}, "barrier_rests_on_an_extended_curve_in": "HSE06, DD-r²SCAN and HISS", "Marcus's_barrier_eV": {"HSE06": 1.47, "DD-r²SCAN": 1.86, "HISS": 1.25}, "emitted_light_eV": {"HSE06": 2.25, "DD-r²SCAN": 2.36, "HISS": 2.32}, "its_width_at_0_K_eV": {"HSE06": 0.51, "DD-r²SCAN": 0.52, "HISS": 0.64}, "doubts_on_the_cross_section": "In HSE06 the capture releases over three times its relaxation energy, where one vibration gives far too little, and other routes usually take over. The coupling along the line is very weak, as it is where symmetry forbids it, so other vibrations, or a band just past the edge, may carry the capture.", "direct_multiphonon_cross_section_at_300_K_cm²": {"HSE06": "under 1e-24", "DD-r²SCAN": "under 1e-24", "HISS": "under 1e-24"}, "in_HSE06": {"coupling_eV_per_u½Å": 0.0011, "coupling_taken_at": "v_O(0)", "Sommerfeld_factor_at_300_K": 1.0}}, "agreement_between_methods": {"the_level_lies": {"in the gap's upper half": "HSE06, DD-r²SCAN and HISS"}, "the_lower_barrier_on_the_curves_is": {"the electron's": "HSE06, DD-r²SCAN and HISS"}, "the_electron's_capture_is": {"not inverted": "HSE06, DD-r²SCAN and HISS"}, "the_hole's_capture_is": {"inverted": "HSE06, DD-r²SCAN and HISS"}, "range_of_λ_among_the_hybrids_as_percent_of_its_mean": 34}, "atoms_in_HSE06": {"orbital_that_takes_the_carrier": "By Löwdin's projections at x = 0.75 and one k-point, which can make like atoms differ, it has 66% on Ti5 (mostly d), 7% on Ti6 (mostly d) and 6% on Ti7 (mostly d), and 15% on the half of the atoms that is furthest from the defect.", "bonds_and_near_distances_that_change_most_Å_from_+1_to_0": ["Ti4–O2 2.058 → 1.925", "Ti5–O2 1.900 → 2.031", "Ti6–O3 1.890 → 2.018", "Ti6–O5 2.000 → 1.872", "Ti5–O4 1.939 → 2.033", "Ti5–O5 1.943 → 2.034"], "shortest_distances_between_a_vacancy's_neighbours_Å": ["Ti–Ti 3.35 → 3.36 (2.95 in the perfect crystal)", "Ti–Ti 4.15 → 4.15 (3.57 in the perfect crystal)", "Ti–Ti 4.15 → 4.15 (3.57 in the perfect crystal)"], "columns": "atom | place at x = 0, in Å from the defect's middle | move to x = 1, in Å | moments at x = 0 and 1, in μB | Bader charges likewise", "nearest_atoms": ["Ti1 | -1.06 -1.05 1.67 | 0.01 0.00 0.01 | 0.06 0.06 | 2.36 2.36", "Ti2 | -1.05 -1.07 -1.69 | 0.00 0.01 0.01 | 0.00 0.00 | 2.38 2.38", "Ti3 | 1.62 1.62 -0.01 | 0.00 0.00 0.01 | 0.00 0.00 | 2.38 2.38", "O1 | -1.66 -1.66 -0.01 | 0.00 0.00 0.01 | 0.00 0.00 | -1.25 -1.26", "O2 | 2.81 -1.80 0.01 | -0.04 -0.04 0.09 | 0.00 0.01 | -1.22 -1.23", "Ti4 | 1.32 -3.21 0.00 | 0.06 0.06 -0.02 | 0.00 0.02 | 2.46 2.46", "Ti5 | 3.67 -0.92 -1.45 | 0.02 0.02 -0.01 | 0.00 0.71 | 2.46 2.17", "Ti6 | 3.69 -0.96 1.50 | 0.04 0.05 -0.08 | 0.00 0.07 | 2.46 2.43", "O3 | 2.80 -1.79 2.94 | 0.00 0.00 0.04 | 0.00 0.00 | -1.23 -1.23", "O4 | 2.80 -1.79 -2.95 | -0.03 -0.04 -0.07 | 0.00 0.01 | -1.23 -1.23", "O5 | 4.58 0.01 -0.01 | 0.04 0.04 0.09 | 0.00 0.01 | -1.23 -1.24", "Ti7 | 3.74 -0.84 -4.41 | -0.04 -0.04 0.05 | 0.00 0.06 | 2.46 2.43"]}, "curves_in_HSE06": {"columns": "x | Q in u½Å | the cell's energy in eV above its own minimum, of v_O(+1) | of v_O(0). Brackets mark a point that the curve leaves out, as one charge's electrons are changing their state there or before it, and a dash one that wasn't obtained.", "points": ["-1.68 | -3.64 | 2.633 | –", "-1.28 | -2.78 | 1.428 | –", "-0.87 | -1.90 | 0.624 | (0.861)", "-0.45 | -0.97 | 0.154 | (0.418)", "0.00 | 0.00 | 0.000 | (0.262)", "0.25 | 0.54 | 0.044 | (0.231)", "0.50 | 1.09 | 0.173 | (0.129)", "0.75 | 1.63 | 0.381 | 0.035", "1.00 | 2.17 | 0.668 | 0.000", "1.51 | 3.27 | (0.955) | 0.167", "1.95 | 4.23 | – | 0.621", "2.39 | 5.20 | – | 1.421", "2.84 | 6.18 | – | 2.624"]}, "host_crystal": {"primitive_cell_Å": ["0.0000 0.0000 2.9532", "4.5962 0.0000 0.0000", "0.0000 4.5962 0.0000"], "supercell_matrix": [[3, 0, 2], [-3, 2, 0], [-3, 0, 2]], "nearest_image_Å": 12.8, "means_over_directions_in_r²SCAN": {"optical_permittivity": 7.0, "static_permittivity": 562.0, "mean_longitudinal_optical_phonon_meV": 95}, "masses_of_one_band_and_valley_in_HSE06": {"electron": {"density_of_states": 0.89, "harmonic_mean": 0.84}, "hole": {"density_of_states": 2.6, "harmonic_mean": 2.6}}}, "notes_on_the_results": {"notes_with_values_in_HSE06_unless_they_name_another_method": ["In r²SCAN a carrier spread over the cell on relaxing, so there are no values."]}, "run_times": ["HSE06 relaxation and search for lower electronic states in our DFT code, 2 runs (143 atoms): 38 to 44 s each on one H200.", "HSE06 relaxation and search for lower electronic states in our DFT code (143 atoms): 51 s on one H100.", "HSE06 in our DFT code: both charges' relaxations, the points of both curves, and the searches for lower electronic states (143 atoms): 258 s on one H100.", "HSE06 relaxation of the perfect supercell, and band edges in the primitive cell, in our DFT code (144 atoms): 18 s on one H200.", "HSE06 electron–phonon couplings with the band edges in our DFT code (143 atoms): 93 s on one H100.", "DD-r²SCAN in our DFT code: both charges' relaxations, the points of both curves, and the searches for lower electronic states (143 atoms): 256 s on one H100.", "DD-r²SCAN relaxation of the perfect supercell, and band edges in the primitive cell, in our DFT code (144 atoms): 30 s on one H200.", "HISS in our DFT code: both charges' relaxations, the points of both curves, and the searches for lower electronic states (143 atoms): 335 s on one H100.", "HISS relaxation of the perfect supercell, and band edges in the primitive cell, in our DFT code (144 atoms): 29 s on one H100.", "r²SCAN in our DFT code: both charges' relaxations, the points of both curves, and the searches for lower electronic states (143 atoms): 1,426 s on 32 vCPUs (AMD EPYC 9755).", "r²SCAN relaxation of the perfect supercell, and band edges in the primitive cell, in our DFT code (144 atoms): 14 s on 32 vCPUs (AMD EPYC)."]}